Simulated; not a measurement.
{"formula": "La2Zr2O7", "space_group": "Fd-3m", "property": "point defect", "of": {"defect": "N on O's site", "site": ["O", "48f", 0.4184, 0.125, 0.125]}, "method": {"name": "r²SCAN supercell at one k-point, searched from several starting structures in PBEsol, relaxed in VASP, given its energies by single points in our DFT code, corrected for its size, and set against HSE06's band edges", "program": "VASP 6.6.1 for the supercells' structures, with our DFT code for their energies, our DFT code for the band edges and the permittivity, and pydefect 0.10.1 for the correction", "known_error": "Twenty-four acceptors' levels were 0.26 eV from measured ones on average, and mostly too deep; formation energies were 0.5 eV off for Schottky and Frenkel pairs, nearly all in halides, and a like calculation of neutral oxygen vacancies was 0.8 eV off. All those tests but the oxygen vacancies' had VASP's energies for the supercells, and not our DFT code's. The cells weren't relaxed again in our DFT code, which would usually change the energies only slightly. A capture's relaxation and emission peak are more sensitive to that."}, "notes": ["The remaining notes are on the crystal's structure and ground state.", "The gap in r²SCAN is typically 20 to 30% too narrow, by our tests."], "caution": "Some of these results are doubtful; see the notes after them.", "values": {"host_band_gap_eV": 5.6, "stable_charges": null, "transition_levels": [{"charges": "+3/+2", "above_valence_band_eV": null, "below_conduction_band_eV": null}, {"charges": "+2/+1", "above_valence_band_eV": null, "below_conduction_band_eV": null}, {"charges": "+1/-1", "above_valence_band_eV": null, "below_conduction_band_eV": null}], "formation_energy_with_fermi_level_at_valence_band_top_eV": {"+3": null, "+2": null, "+1": null, "0": 2.26, "-1": 4.24}, "formation_energy_with_fermi_level_in_mid_gap_eV": 1.44, "growth_for_these_energies": {"favours_the_defect": "most", "chemical_potentials_from_elements_at_0_K_eV": {"N": -1.03, "O": -4.37}, "in_equilibrium_with": ["N₂ gas at 1000 K and 1 bar", "solid La₂O₃ from the Materials Project", "solid LaZr₄N₆ from Alexandria"]}, "unpaired_electrons": {"+3": null, "+2": null, "+1": 0, "-1": 0}, "capture_of_a_carrier": {"charge_before": 0, "captures": "electron", "zero_phonon_line_eV": 3.62, "relaxation_energy_eV": 1.21, "mean_phonon_energy_meV": 51, "huang_rhys_factor": null, "classical_barrier_to_nonradiative_capture_eV": null, "emission_peak_if_radiative_eV": 2.41, "emission_width_at_300_K_eV": 0.67}}, "structure": {"origin_choice": 2, "cell": {"a": 10.814}, "sites": [["La", "16c", 0, 0, 0], ["Zr", "16d", 0.5, 0.5, 0.5], ["O", "8a", 0.125, 0.125, 0.125], ["O", "48f", 0.4184, 0.125, 0.125]], "relaxed_in": "r²SCAN", "starting_structure": "a measured one from the Crystallography Open Database"}, "ground_state": {"method": "r²SCAN", "program": "our DFT code", "energy_above_hull_meV_per_atom": 0, "magnetic_order": "none"}, "notes_on_the_results": {"notes": ["Charges from +3 to −1 were calculated, in a supercell of 88 atoms whose images lie 10.8 Å apart. There, at one mean-value k-point, away from Γ, VASP relaxed 16 defect structures with PBEsol, and then, with r²SCAN, the best at each charge that the defect held. A relaxation stops, often at its first step in the second functional, once it is predicted to gain under 4 meV more in the first or 8 meV in the second, and that gain is counted. One that runs out of steps may have up to 50 meV left. The size correction (after Kumagai and Oba) uses a static permittivity of 30. Of two sites it is on the one that is lowest at a charge of −1, by 0.10 eV in PBEsol. Its other charges were started only there, and on another site its levels may differ.", "Aligned by the mean electrostatic potential, HSE06's valence-band top lies 0.73 eV below r²SCAN's, and its conduction-band bottom 0.32 eV above r²SCAN's, whose gap is 4.55 eV with the supercell's settings. Unless it is said below, a deep level stays put while those edges move, so its depth changes by that edge's shift.", "The formation energies and levels are from single points in our DFT code with r²SCAN, at the same k-point, on the structures that VASP relaxed: the perfect cell's and the defect's at charges of +3, +2, +1, 0 and −1. The elements' energies are our DFT code's too, as the chemical potentials are. The structures, the spins, the orbitals that decide which states count and the relaxation that follows a capture are VASP's. So are r²SCAN's own gap and band edges above, and the energy by which the perfect crystal traps a carrier, which therefore compares only roughly with the energies here.", "At a charge of −1, it has 2 Zr at 2.06 Å and 2 La at 2.52 Å, where O had 2 Zr at 2.11 Å and 2 La at 2.64 Å. At a charge of +2, with one unpaired electron and 88% of the atoms' spin on one N and one O, it has 1 O at 1.37 Å, 1 Zr at 2.28 Å and 1 La at 2.64 Å, where O had 2 Zr at 2.11 Å and 2 La at 2.64 Å (of which 1 La is now 2.93 Å away and 1 Zr is now 2.41 Å away), and lies 0.4 Å off the site, and one O atom has moved 1.1 Å towards the defect's site. At a charge of +3, it has 2 O at 1.47 Å, 1 Zr at 2.14 Å and 2 La at 2.75 Å, where O had 2 Zr at 2.11 Å and 2 La at 2.64 Å (of which 1 Zr is now 3.75 Å away), and lies 1.4 Å off the site.", "At a charge of 0 the defect can capture an electron from the conduction-band bottom, which frees 3.62 eV. The atoms then move, by 2.9 amu^½ Å in mass-weighted distance, and give 1.21 eV to phonons, so the emission peaks at 2.41 eV. Of that relaxation, 0.35 eV is the correction for the cell's size, mostly for the ions' polarisation beyond it. The motion and its forces are only those within the cell. By the forces that set off that motion, the phonons' mean energy is 51 meV. That makes the band 0.58 eV wide at half its height in the cold, and 0.67 eV at 300 K. The classical barrier to capture and the Huang–Rhys factor are too sensitive to the small forces that were left on the initial structure to be given. Any error in HSE06's gap passes into these energies. This capture is at the level (0/−1), 1.98 eV above the valence-band top and 3.62 eV below the conduction-band bottom. That isn't among the levels above, since the state at a charge of 0 misses being stable by 0.03 eV where it comes nearest. In that state, with one unpaired electron and 72% of the atoms' spin on one N, it has 2 Zr at 2.17 Å and 2 La at 2.68 Å, where O had 2 Zr at 2.11 Å and 2 La at 2.64 Å. Stiff modes rule the phonons' mean energy, so a Huang–Rhys factor made from it would be a lower bound. The electron is taken from its band's edge, though by this method it first traps itself in this crystal, by perhaps 0.85 eV, which would lower the zero-phonon line by as much. In our tests in GaN, this method's emission peaks were 0.15 to 0.9 eV too low.", "The closed shell at a charge of +1 came out unstable beside a stable open one, from whose structure it wasn't started. So a lower form or spin of it may have been missed, and its energy and levels aren't settled.", "These numbers aren't settled, and are only for information. With the Fermi level at the valence-band top, the formation energy came out at 0.71 eV at a charge of +1.", "N₂ and O₂ are taken as no richer than at 1000 K and 1 bar, and all else is at 0 K. With the Fermi level near enough to the valence-band top, or less than 1.36 eV below the conduction-band bottom, its energy is below zero, so it would form until it had pushed the Fermi level back.", "Its structure at a charge of +1 isn't described here, and may differ by bonds that are broken or made. No charge more positive than +3 was calculated, though it may reach one, so a level may be missing, and the formation energy too high. Only the nearest neighbours are listed, so longer bonds may be left out. HSE06 often makes so wide a gap too narrow, by a few tenths of an eV or, in the widest, by over 2 eV, so levels may lie further from one edge or both than is given, and one just inside the true gap may be missed. The edges' error also passes into the formation energies of charged states, and of those with a shallow or localised carrier.", "With two or more holes, this defect may have a lower structure than the search found, since the atoms around it can then bond or move in more ways than were tried. So the values that this is likeliest to change aren't given, and the others are for the structures that were found.", "The remaining notes are on the crystal's structure and ground state.", "Learned potentials relaxed some other structures of this formula and put them higher, and DFT didn't calculate them, so one may still be lower."]}, "run_times": {"this_property": ["Our DFT code, r²SCAN single point, 7 runs: from 5 s (22 atoms, 3×3×3 k-mesh) to 64 s (88 atoms, 1 k-point, spin-polarised, charged cell) on 4 vCPUs, summing to 3.7 min.", "Our DFT code, HSE06 single point (22 atoms, 16 k-points): 23 s on 16 vCPUs (AMD EPYC).", "Our DFT code, r²SCAN single point with band energies (22 atoms, 4×4×4 k-mesh, bands at 4 k-points): 12 s on 4 vCPUs (AMD EPYC).", "Our DFT code, r²SCAN DFPT Γ-point phonons, permittivity and Born charges with their ground state (22 atoms, 3×3×3 k-mesh, further k-points of its own for the field's response): 35 s on 16 vCPUs (AMD EPYC).", "pydefect, finite-size charge corrections, 19 runs: 2 to 3 s each on 4 vCPUs, summing to 50 s.", "Its runs, timed or not, include those on the perfect crystal, and any on an element, but not those behind its hull of competing phases."]}}